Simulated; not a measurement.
{"material": "HfSi₂ on InP(110)", "family": "semiconductors under one contact", "design": {"semiconductor": "InP", "face": "(110)", "contact": "HfSi2"}, "name": "HfSi₂ on InP(110)", "semiconductor": "InP", "semiconductor_face": "(110)", "contact": "HfSi2", "contact_structure": "C49", "contact_space_group": "Cmcm", "spin": "none, so any magnetic order is left out", "terminating_element": null, "segregated_element": null, "method": "Periodic cells of alternating semiconductor and contact, each with two interfaces and its own orientation of the contact, which takes the strain. The learned potential PET-MAD chose each cell's endings and arrangement. Our DFT code then relaxed all but the semiconductor's middle in r²SCAN (PAW, 480 eV). A barrier joins r²SCAN's Fermi level to the bulk's HSE06 band edges through the electrostatic potential in that middle, with spin–orbit coupling in the valence edge. It and the interface energy are means of the cell's two interfaces. The interface energy is against the bulk semiconductor and the strained contact, whose strain energy is the learned potential's, at the chemical potentials given, and against the pure element for any added atoms. A relaxation has settled once its forces are under 0.12 eV/Å and the next step promises under 0.03 eV, or once they are under 0.35 eV/Å and two steps have gained under 0.03 eV.", "check_against_measurements": {"summary": "The calculated electron barriers were compared with 84 published values, for cleanly laid metals and a few silicides on 16 semiconductors, and their difference between two semiconductors under one contact was 0.42 eV off (root mean square), or 0.38 eV without two partly finished cases. Diamond, SiC, GaN and ZnO were then set aside, as their barriers had been 0.6 to 1.2 eV off in separate checks of changing the contact, and on the other eleven it was 0.30 eV off, against 0.58 eV for predicting none, with barriers that were 0.16 eV too low on average, and nearly 0.4 eV on ZnS, ZnTe and CdTe. The difference between two contacts on one III–V crystal was worse than predicting none, and so was that between two nitrides or other such compounds on Si or Ge. On Ge, counting a later comparison, six of the seven contacts that were calculated under 0.35 eV measure 0.49 to 0.60. The ordered alloys, InAs, GaSb, AlSb, AlP, BP, BAs, BeTe, CdSe, the polar faces of CdS, compound contacts on any of these but Si and Ge, hole barriers, interface energies and the effect of changing the face are unchecked.", "properties": {"electron barrier": {"bar": "missed, with an error in a change of 0.42 eV, against a bar of 0.40 and 1.50 for predicting no change, once two partly finished cases are counted", "least_change_taken_as_resolved": "0.45 eV"}}, "failed": {"a barrier's change between two contacts on one III–V crystal": "an error in a change of 0.22 eV, against a bar of 0.40 and 0.17 for predicting no change", "a barrier's change between two nitrides or other such compounds on Si or Ge": "an error in a change of 0.36 eV, against a bar of 0.40 and 0.26 for predicting no change"}}, "notes": ["a negative interface energy may mean that the two crystals gain by reacting, or may come from a free chemical potential's being put in the middle of its range. The barrier is that of the arrangements found, and another search could give a different one", "every interface is clean and at 0 K; the search lets the outer 3 to 4 Å of each crystal mix, which for a reactive metal can take up most or all of the contact, as that may be only 11 Å thick", "the search is short and can miss the lowest arrangement, and the barriers have no image lowering or band bending", "the k-mesh is shifted to leave out the zone's centre, so states at a band's very edge aren't sampled; a negative barrier means that the Fermi level lies in the band, and its size is rough", "VASP supplied the band edges' small steps from the k-mesh to the true extrema, and the spin–orbit shift"], "caution": "Some of these results are doubtful; see the notes after them.", "electron_barrier_eV": 0.41, "hole_barrier_eV": 0.93, "hse06_band_gap_eV": 1.34, "interface_energy_J_per_m2": -0.22, "values_are": "means over the cells", "cells_without_a_result": 0, "barrier_standard_error_eV": 0.18, "barrier_standard_error_is": "from the difference between a cell's two interfaces", "chemical_potentials_against_the_elements_eV": {"In": -0.38, "P": -0.38, "Hf": -0.84, "Si": -0.42}, "cells": [{"contact_face": "(010)", "contact_strains_percent": [-0.8, -6.8], "area_angstrom2": 73.9, "formula": "Hf24In35P41Si36", "electron_barrier_eV": 0.4, "hole_barrier_eV": 0.93, "interface_energy_J_per_m2": -0.21, "rough_electron_barriers_at_the_semiconductors_upper_and_lower_faces_from_the_field_in_its_middle_eV": [0.12, 0.68], "depth_of_the_deepest_atom_whose_bonding_differs_from_the_bulks_angstrom": 3.9, "k_mesh": [4, 4, 1], "largest_force_eV_per_angstrom": 0.081, "relaxation_settled": true, "thickest_mixed_layer_angstrom": 0.0, "contact_atoms": 60, "contact_atoms_over_3.6_angstrom_from_the_semiconductors": 33, "structure_from_the_learned_potential": {"lattice_angstrom": [[4.174, 5.904, 0.0], [-8.349, 5.904, 0.0], [1.232, 0.639, 38.848]], "species": ["Si", "Si", "Si", "Si", "Si", "Si", "Si", "Si", "Si", "Si", "Si", "Si", "Hf", "Hf", "Hf", "Hf", "Hf", "Hf", "P", "P", "P", "P", "P", "P", "P", "In", "In", "In", "In", "In", "P", "P", "P", "In", "In", "In", "In", "P", "P", "P", "In", "In", "In", "P", "P", "P", "In", "In", "In", "P", "P", "P", "In", "In", "In", "P", "P", "P", "In", "In", "In", "P", "P", "P", "In", "In", "In", "P", "P", "P", "P", "In", "In", "In", "P", "P", "In", "P", "In", "P", "P", "In", "P", "In", "In", "P", "In", "In", "In", "P", "P", "P", "P", "P", "Hf", "Hf", "Hf", "Hf", "Hf", "Hf", "Si", "Si", "Si", "Si", "Si", "Si", "Si", "Si", "Si", "Si", "Si", "Si", "Hf", "Hf", "Hf", "Hf", "Hf", "Hf", "Si", "Si", "Si", "Si", "Si", "Si", "Si", "Si", "Si", "Si", "Si", "Si", "Hf", "Hf", "Hf", "Hf", "Hf", "Hf"], "cartesian_positions_angstrom": [[3.371, 4.84, -14.363], [-2.192, 8.77, -14.355], [1.283, 1.883, -14.347], [-1.502, 3.855, -14.324], [-4.281, 5.818, -14.324], [0.589, 6.805, -14.318], [-6.714, 5.331, -14.32], [-4.631, 8.277, -14.316], [-1.152, 1.396, -14.306], [0.938, 4.346, -14.3], [-3.937, 3.365, -14.292], [-1.845, 6.311, -14.276], [-3.569, 9.774, -12.202], [2.04, 5.839, -12.156], [-0.824, 7.806, -12.15], [-0.115, 2.826, -12.143], [-5.697, 6.773, -12.139], [-2.903, 4.837, -12.13], [2.358, 3.344, -11.385], [-2.587, 2.395, -11.215], [-0.403, 5.306, -11.204], [-3.251, 7.325, -11.187], [0.245, 0.401, -11.176], [-5.348, 4.316, -11.176], [-0.172, 4.432, -9.194], [-2.706, 9.162, -9.186], [2.323, 3.421, -8.862], [-2.62, 3.5, -8.853], [-4.206, 11.606, -7.557], [-4.062, 5.73, -7.47], [-6.224, 7.236, -7.36], [-2.127, 7.482, -7.335], [-2.039, 1.515, -7.314], [0.0, 6.075, -7.231], [-2.087, 8.855, -5.218], [-6.262, 8.855, -5.218], [-2.087, 2.952, -5.218], [-4.174, 4.428, -5.218], [-4.174, 10.331, -5.218], [0.0, 4.428, -5.218], [-4.174, 5.904, -3.131], [-4.174, 11.807, -3.131], [0.0, 5.904, -3.131], [-2.087, 7.38, -3.131], [-6.262, 7.38, -3.131], [2.087, 7.38, -3.131], [-2.087, 8.855, -1.044], [-6.262, 8.855, -1.044], [-2.087, 2.952, -1.044], [-4.174, 4.428, -1.044], [-4.174, 10.331, -1.044], [0.0, 4.428, -1.044], [-4.174, 5.904, 1.044], [-8.349, 5.904, 1.044], [0.0, 5.904, 1.044], [-2.087, 7.38, 1.044], [-6.262, 7.38, 1.044], [2.087, 7.38, 1.044], [-2.087, 8.855, 3.131], [-6.262, 8.855, 3.131], [-2.087, 2.952, 3.131], [-4.174, 4.428, 3.131], [-4.174, 10.331, 3.131], [0.0, 4.428, 3.131], [-4.174, 5.904, 5.218], [-8.349, 5.904, 5.218], [0.0, 5.904, 5.218], [-2.087, 7.38, 5.218], [-6.262, 7.38, 5.218], [2.087, 7.38, 5.218], [-4.162, 10.293, 7.237], [2.062, 2.994, 7.25], [-2.068, 8.838, 7.321], [-2.11, 2.922, 7.325], [-4.173, 4.424, 7.323], [-0.036, 4.425, 7.351], [-8.308, 5.93, 9.23], [-6.277, 7.434, 9.324], [-4.229, 5.926, 9.374], [2.067, 7.299, 9.409], [-2.043, 7.32, 9.432], [-0.004, 5.818, 9.503], [-4.044, 10.209, 11.158], [-6.185, 8.84, 11.429], [-2.156, 2.764, 11.55], [-0.026, 4.228, 11.596], [-2.313, 8.362, 11.728], [-4.05, 4.861, 11.922], [-3.736, 11.446, 13.298], [-3.014, 6.494, 13.763], [1.925, 7.36, 13.787], [-0.258, 4.539, 13.809], [-1.078, 9.428, 13.85], [-5.839, 8.426, 13.912], [-2.703, 3.957, 14.766], [-0.581, 6.965, 14.804], [-5.412, 6.018, 14.843], [0.095, 2.114, 14.871], [2.11, 4.934, 14.89], [-3.449, 8.84, 14.896], [-1.653, 5.473, 16.916], [-2.358, 10.398, 16.93], [3.219, 6.458, 16.935], [0.434, 8.426, 16.933], [-4.079, 4.976, 16.969], [1.117, 3.512, 16.982], [-4.437, 7.432, 16.982], [-6.875, 6.95, 16.986], [-1.998, 7.925, 16.986], [-1.315, 3.024, 16.986], [0.774, 5.974, 16.988], [-4.793, 9.906, 17.003], [1.819, 7.445, 19.108], [-3.742, 11.378, 19.117], [-0.955, 9.408, 19.102], [-0.276, 4.496, 19.115], [-5.832, 8.422, 19.132], [-3.039, 6.448, 19.115], [2.162, 4.987, 19.978], [-3.39, 8.913, 19.977], [-0.612, 6.952, 19.987], [0.074, 2.034, 19.98], [-5.478, 5.959, 19.98], [-2.703, 3.995, 19.99], [3.205, 6.463, 21.507], [-2.352, 10.391, 21.509], [0.428, 8.425, 21.515], [1.116, 3.513, 21.505], [-4.438, 7.441, 21.504], [-1.656, 5.474, 21.511], [-4.793, 9.901, 22.377], [-2.006, 7.929, 22.387], [0.775, 5.967, 22.397], [-6.878, 6.954, 22.375], [-4.09, 4.982, 22.382], [-1.314, 3.017, 22.392]]}, "structure_relaxed_in_r2scan": {"lattice_angstrom": [[4.174, 5.904, 0.0], [-8.349, 5.904, 0.0], [1.252, 0.622, 38.92]], "species": ["Si", "Si", "Si", "Si", "Si", "Si", "Si", "Si", "Si", "Si", "Si", "Si", "Hf", "Hf", "Hf", "Hf", "Hf", "Hf", "P", "P", "P", "P", "P", "P", "P", "In", "In", "In", "In", "In", "P", "P", "P", "In", "In", "In", "In", "P", "P", "P", "In", "In", "In", "P", "P", "P", "In", "In", "In", "P", "P", "P", "In", "In", "In", "P", "P", "P", "In", "In", "In", "P", "P", "P", "In", "In", "In", "P", "P", "P", "P", "In", "In", "In", "P", "P", "In", "P", "In", "P", "P", "In", "P", "In", "In", "P", "In", "In", "In", "P", "P", "P", "P", "P", "Hf", "Hf", "Hf", "Hf", "Hf", "Hf", "Si", "Si", "Si", "Si", "Si", "Si", "Si", "Si", "Si", "Si", "Si", "Si", "Hf", "Hf", "Hf", "Hf", "Hf", "Hf", "Si", "Si", "Si", "Si", "Si", "Si", "Si", "Si", "Si", "Si", "Si", "Si", "Hf", "Hf", "Hf", "Hf", "Hf", "Hf"], "cartesian_positions_angstrom": [[3.352, 4.858, -14.386], [-2.2, 8.783, -14.367], [1.271, 1.894, -14.369], [-1.517, 3.871, -14.336], [-4.299, 5.832, -14.328], [0.574, 6.82, -14.34], [-6.729, 5.344, -14.346], [-4.641, 8.29, -14.345], [-1.16, 1.408, -14.338], [0.922, 4.356, -14.332], [-3.947, 3.375, -14.318], [-1.861, 6.323, -14.304], [-3.59, 9.796, -12.237], [2.017, 5.862, -12.161], [-0.825, 7.811, -12.142], [-0.122, 2.844, -12.162], [-5.716, 6.791, -12.141], [-2.92, 4.864, -12.102], [2.351, 3.372, -11.416], [-2.589, 2.427, -11.224], [-0.42, 5.298, -11.184], [-3.265, 7.37, -11.181], [0.225, 0.421, -11.219], [-5.388, 4.304, -11.174], [-0.183, 4.46, -9.172], [-2.704, 9.125, -9.192], [2.239, 3.353, -8.906], [-2.621, 3.484, -8.848], [-4.193, 11.593, -7.574], [-4.022, 5.708, -7.482], [-6.204, 7.217, -7.369], [-2.108, 7.478, -7.325], [-2.018, 1.496, -7.31], [0.013, 6.083, -7.214], [-2.087, 8.855, -5.218], [-6.262, 8.855, -5.218], [-2.087, 2.952, -5.218], [-4.174, 4.428, -5.218], [-4.174, 10.331, -5.218], [0.0, 4.428, -5.218], [-4.174, 5.904, -3.131], [-4.174, 11.807, -3.131], [0.0, 5.904, -3.131], [-2.087, 7.38, -3.131], [-6.262, 7.38, -3.131], [2.087, 7.38, -3.131], [-2.087, 8.855, -1.044], [-6.262, 8.855, -1.044], [-2.087, 2.952, -1.044], [-4.174, 4.428, -1.044], [-4.174, 10.331, -1.044], [0.0, 4.428, -1.044], [-4.174, 5.904, 1.044], [-8.349, 5.904, 1.044], [0.0, 5.904, 1.044], [-2.087, 7.38, 1.044], [-6.262, 7.38, 1.044], [2.087, 7.38, 1.044], [-2.087, 8.855, 3.131], [-6.262, 8.855, 3.131], [-2.087, 2.952, 3.131], [-4.174, 4.428, 3.131], [-4.174, 10.331, 3.131], [0.0, 4.428, 3.131], [-4.174, 5.904, 5.218], [-8.349, 5.904, 5.218], [0.0, 5.904, 5.218], [-2.087, 7.38, 5.218], [-6.262, 7.38, 5.218], [2.087, 7.38, 5.218], [-4.162, 10.29, 7.225], [2.059, 2.994, 7.252], [-2.064, 8.838, 7.326], [-2.109, 2.927, 7.321], [-4.175, 4.427, 7.312], [-0.038, 4.432, 7.344], [-8.314, 5.941, 9.204], [-6.278, 7.433, 9.315], [-4.245, 5.917, 9.372], [2.061, 7.305, 9.391], [-2.06, 7.321, 9.434], [-0.01, 5.822, 9.501], [-4.052, 10.246, 11.131], [-6.162, 8.869, 11.404], [-2.132, 2.758, 11.545], [-0.011, 4.23, 11.597], [-2.404, 8.349, 11.744], [-4.034, 4.85, 11.913], [-3.747, 11.453, 13.269], [-3.008, 6.481, 13.77], [1.994, 7.325, 13.772], [-0.265, 4.527, 13.803], [-1.073, 9.446, 13.847], [-5.836, 8.433, 13.885], [-2.687, 3.969, 14.761], [-0.56, 6.96, 14.779], [-5.423, 6.027, 14.812], [0.119, 2.123, 14.875], [2.101, 4.904, 14.884], [-3.454, 8.828, 14.875], [-1.649, 5.47, 16.931], [-2.354, 10.396, 16.943], [3.218, 6.452, 16.953], [0.448, 8.425, 16.938], [-4.079, 4.973, 16.962], [1.131, 3.504, 17.009], [-4.44, 7.43, 16.991], [-6.868, 6.949, 17.003], [-1.99, 7.927, 16.981], [-1.31, 3.019, 17.004], [0.784, 5.972, 17.002], [-4.789, 9.898, 17.016], [1.82, 7.448, 19.128], [-3.736, 11.377, 19.129], [-0.948, 9.408, 19.121], [-0.27, 4.495, 19.136], [-5.827, 8.417, 19.162], [-3.038, 6.448, 19.13], [2.17, 4.984, 20.02], [-3.384, 8.914, 20.016], [-0.609, 6.952, 20.029], [0.081, 2.031, 20.021], [-5.474, 5.957, 20.024], [-2.697, 3.995, 20.03], [3.214, 6.459, 21.524], [-2.346, 10.389, 21.527], [0.436, 8.424, 21.529], [1.123, 3.511, 21.525], [-4.426, 7.436, 21.519], [-1.651, 5.472, 21.534], [-4.789, 9.897, 22.409], [-1.997, 7.93, 22.41], [0.781, 5.968, 22.425], [-6.868, 6.954, 22.394], [-4.081, 4.977, 22.417], [-1.309, 3.015, 22.42]]}}, {"contact_face": "(010)", "contact_strains_percent": [-1.1, -6.4], "area_angstrom2": 73.9, "formula": "Hf24In34P42Si36", "electron_barrier_eV": 0.42, "hole_barrier_eV": 0.92, "interface_energy_J_per_m2": -0.24, "rough_electron_barriers_at_the_semiconductors_upper_and_lower_faces_from_the_field_in_its_middle_eV": [0.18, 0.65], "depth_of_the_deepest_atom_whose_bonding_differs_from_the_bulks_angstrom": 4.0, "k_mesh": [4, 4, 1], "largest_force_eV_per_angstrom": 0.07, "relaxation_settled": true, "thickest_mixed_layer_angstrom": 0.0, "contact_atoms": 60, "contact_atoms_over_3.6_angstrom_from_the_semiconductors": 30, "structure_from_the_learned_potential": {"lattice_angstrom": [[4.174, 5.904, 0.0], [-8.349, 5.904, 0.0], [-3.208, 3.701, 38.689]], "species": ["Si", "Si", "Si", "Si", "Si", "Si", "Si", "Si", "Si", "Si", "Si", "Si", "Hf", "Hf", "Hf", "Hf", "Hf", "Hf", "P", "P", "P", "P", "P", "P", "P", "P", "In", "In", "In", "In", "In", "P", "P", "P", "In", "In", "In", "In", "P", "P", "P", "In", "In", "In", "P", "P", "P", "In", "In", "In", "P", "P", "P", "In", "In", "In", "P", "P", "P", "In", "In", "In", "P", "P", "P", "In", "In", "In", "P", "P", "P", "In", "P", "In", "P", "P", "In", "In", "P", "In", "P", "In", "P", "In", "In", "P", "In", "P", "In", "P", "P", "P", "P", "P", "Hf", "Hf", "Hf", "Hf", "Hf", "Hf", "Si", "Si", "Si", "Si", "Si", "Si", "Si", "Si", "Si", "Si", "Si", "Si", "Hf", "Hf", "Hf", "Hf", "Hf", "Hf", "Si", "Si", "Si", "Si", "Si", "Si", "Si", "Si", "Si", "Si", "Si", "Si", "Hf", "Hf", "Hf", "Hf", "Hf", "Hf"], "cartesian_positions_angstrom": [[-5.879, 8.71, -14.574], [-7.957, 5.766, -14.564], [-0.325, 4.782, -14.56], [-2.411, 1.833, -14.556], [0.032, 2.32, -14.544], [2.123, 5.276, -14.538], [-5.187, 3.793, -14.521], [-3.099, 6.742, -14.509], [-3.451, 9.21, -14.483], [-2.754, 4.286, -14.483], [-5.53, 6.255, -14.484], [-0.664, 7.233, -14.465], [1.076, 3.78, -12.437], [-0.988, 0.86, -12.418], [-4.518, 7.716, -12.356], [-6.57, 4.803, -12.355], [-1.692, 5.74, -12.33], [-3.795, 2.79, -12.333], [-4.836, 10.19, -11.585], [-1.352, 3.278, -11.467], [-2.107, 8.24, -11.405], [0.765, 6.209, -11.405], [-4.124, 5.242, -11.362], [-6.934, 7.287, -11.344], [2.293, 5.263, -10.043], [-4.104, 4.467, -9.286], [1.173, 2.97, -9.167], [-2.414, 9.395, -9.042], [-1.754, 3.36, -8.903], [-4.054, 11.542, -7.506], [-0.046, 5.771, -7.435], [-2.021, 7.471, -7.349], [2.142, 7.242, -7.321], [-6.297, 7.404, -7.288], [-4.121, 6.062, -7.26], [-2.087, 8.855, -5.218], [-6.262, 8.855, -5.218], [-2.087, 2.952, -5.218], [-4.174, 4.428, -5.218], [-4.174, 10.331, -5.218], [0.0, 4.428, -5.218], [-4.174, 5.904, -3.131], [-4.174, 11.807, -3.131], [0.0, 5.904, -3.131], [-2.087, 7.38, -3.131], [-6.262, 7.38, -3.131], [2.087, 7.38, -3.131], [-2.087, 8.855, -1.044], [-6.262, 8.855, -1.044], [-2.087, 2.952, -1.044], [-4.174, 4.428, -1.044], [-4.174, 10.331, -1.044], [0.0, 4.428, -1.044], [-4.174, 5.904, 1.044], [-8.349, 5.904, 1.044], [0.0, 5.904, 1.044], [-2.087, 7.38, 1.044], [-6.262, 7.38, 1.044], [2.087, 7.38, 1.044], [-2.087, 8.855, 3.131], [-6.262, 8.855, 3.131], [-2.087, 2.952, 3.131], [-4.174, 4.428, 3.131], [-4.174, 10.331, 3.131], [0.0, 4.428, 3.131], [-4.174, 5.904, 5.218], [-8.349, 5.904, 5.218], [0.0, 5.904, 5.218], [-2.087, 7.38, 5.218], [-6.262, 7.38, 5.218], [2.087, 7.38, 5.218], [-6.228, 8.898, 7.246], [-4.178, 4.396, 7.268], [-2.107, 8.842, 7.29], [-0.009, 4.396, 7.325], [-4.163, 10.378, 7.337], [-2.106, 2.913, 7.367], [-0.008, 5.986, 9.305], [-6.243, 7.387, 9.299], [-0.071, 0.152, 9.361], [-2.146, 7.352, 9.383], [-4.255, 5.754, 9.418], [-2.135, 1.582, 9.671], [-1.664, 9.246, 11.028], [-6.059, 8.917, 11.264], [-3.943, 10.365, 11.352], [-2.976, 4.293, 11.549], [0.494, 4.896, 11.776], [1.843, 7.182, 12.505], [-3.949, 10.982, 13.476], [-1.056, 8.918, 13.521], [-3.2, 6.046, 13.577], [-5.962, 7.964, 13.597], [-0.366, 4.08, 13.651], [-5.597, 5.501, 14.494], [-2.822, 3.623, 14.496], [-3.526, 8.482, 14.505], [0.003, 1.628, 14.51], [-0.821, 6.489, 14.535], [2.026, 4.493, 14.544], [3.081, 6.029, 16.571], [0.308, 7.981, 16.584], [-2.483, 9.956, 16.614], [-4.574, 6.998, 16.627], [-1.792, 5.044, 16.639], [1.002, 3.063, 16.638], [-1.437, 2.578, 16.635], [-7.002, 6.51, 16.652], [0.651, 5.536, 16.657], [-4.224, 4.541, 16.676], [-2.142, 7.499, 16.678], [-4.914, 9.46, 16.676], [1.694, 7.005, 18.772], [-0.394, 4.051, 18.79], [-1.088, 8.971, 18.786], [-3.184, 6.02, 18.8], [-3.873, 10.941, 18.777], [-5.958, 7.982, 18.798], [-0.74, 6.513, 19.606], [-2.829, 3.557, 19.61], [-3.524, 8.486, 19.612], [-5.619, 5.523, 19.616], [2.043, 4.547, 19.593], [-0.049, 1.59, 19.599], [0.659, 5.523, 21.187], [-1.431, 2.568, 21.192], [-2.132, 7.497, 21.194], [-4.222, 4.541, 21.196], [-4.924, 9.471, 21.19], [-7.014, 6.515, 21.195], [-1.779, 5.031, 22.006], [0.309, 7.983, 22.014], [-4.576, 7.007, 22.013], [-2.488, 9.96, 22.019], [0.999, 3.066, 22.038], [3.084, 6.018, 22.046]]}, "structure_relaxed_in_r2scan": {"lattice_angstrom": [[4.174, 5.904, 0.0], [-8.349, 5.904, 0.0], [-3.226, 3.725, 38.734]], "species": ["Si", "Si", "Si", "Si", "Si", "Si", "Si", "Si", "Si", "Si", "Si", "Si", "Hf", "Hf", "Hf", "Hf", "Hf", "Hf", "P", "P", "P", "P", "P", "P", "P", "P", "In", "In", "In", "In", "In", "P", "P", "P", "In", "In", "In", "In", "P", "P", "P", "In", "In", "In", "P", "P", "P", "In", "In", "In", "P", "P", "P", "In", "In", "In", "P", "P", "P", "In", "In", "In", "P", "P", "P", "In", "In", "In", "P", "P", "P", "In", "P", "In", "P", "P", "In", "In", "P", "In", "P", "In", "P", "In", "In", "P", "In", "P", "In", "P", "P", "P", "P", "P", "Hf", "Hf", "Hf", "Hf", "Hf", "Hf", "Si", "Si", "Si", "Si", "Si", "Si", "Si", "Si", "Si", "Si", "Si", "Si", "Hf", "Hf", "Hf", "Hf", "Hf", "Hf", "Si", "Si", "Si", "Si", "Si", "Si", "Si", "Si", "Si", "Si", "Si", "Si", "Hf", "Hf", "Hf", "Hf", "Hf", "Hf"], "cartesian_positions_angstrom": [[-5.869, 8.682, -14.573], [-7.95, 5.746, -14.562], [-0.309, 4.758, -14.554], [-2.392, 1.798, -14.545], [0.039, 2.29, -14.55], [2.137, 5.254, -14.53], [-5.172, 3.764, -14.529], [-3.087, 6.712, -14.526], [-3.437, 9.179, -14.507], [-2.742, 4.261, -14.492], [-5.513, 6.223, -14.497], [-0.652, 7.204, -14.477], [1.084, 3.759, -12.423], [-0.977, 0.822, -12.386], [-4.49, 7.68, -12.363], [-6.547, 4.764, -12.347], [-1.693, 5.707, -12.32], [-3.774, 2.771, -12.303], [-4.817, 10.146, -11.562], [-1.327, 3.26, -11.424], [-2.086, 8.217, -11.402], [0.758, 6.18, -11.35], [-4.114, 5.205, -11.346], [-6.902, 7.238, -11.384], [2.284, 5.205, -10.038], [-4.114, 4.441, -9.283], [1.254, 2.818, -9.252], [-2.467, 9.438, -9.051], [-1.664, 3.502, -8.861], [-4.106, 11.561, -7.5], [-0.086, 5.812, -7.455], [-2.056, 7.503, -7.352], [2.128, 7.289, -7.35], [-6.311, 7.376, -7.268], [-4.125, 6.059, -7.266], [-2.087, 8.855, -5.218], [-6.262, 8.855, -5.218], [-2.087, 2.952, -5.218], [-4.174, 4.428, -5.218], [-4.174, 10.331, -5.218], [0.0, 4.428, -5.218], [-4.174, 5.904, -3.131], [-4.174, 11.807, -3.131], [0.0, 5.904, -3.131], [-2.087, 7.38, -3.131], [-6.262, 7.38, -3.131], [2.087, 7.38, -3.131], [-2.087, 8.855, -1.044], [-6.262, 8.855, -1.044], [-2.087, 2.952, -1.044], [-4.174, 4.428, -1.044], [-4.174, 10.331, -1.044], [0.0, 4.428, -1.044], [-4.174, 5.904, 1.044], [-8.349, 5.904, 1.044], [0.0, 5.904, 1.044], [-2.087, 7.38, 1.044], [-6.262, 7.38, 1.044], [2.087, 7.38, 1.044], [-2.087, 8.855, 3.131], [-6.262, 8.855, 3.131], [-2.087, 2.952, 3.131], [-4.174, 4.428, 3.131], [-4.174, 10.331, 3.131], [0.0, 4.428, 3.131], [-4.174, 5.904, 5.218], [-8.349, 5.904, 5.218], [0.0, 5.904, 5.218], [-2.087, 7.38, 5.218], [-6.262, 7.38, 5.218], [2.087, 7.38, 5.218], [-6.234, 8.914, 7.241], [-4.191, 4.422, 7.286], [-2.104, 8.835, 7.309], [-0.027, 4.406, 7.328], [-4.164, 10.388, 7.342], [-2.13, 2.918, 7.367], [-0.061, 5.981, 9.328], [-6.256, 7.401, 9.275], [-0.086, 0.186, 9.354], [-2.182, 7.376, 9.443], [-4.305, 5.707, 9.518], [-2.181, 1.589, 9.642], [-1.601, 9.365, 10.994], [-6.04, 8.916, 11.244], [-3.946, 10.377, 11.323], [-2.482, 4.238, 11.359], [0.536, 4.943, 11.823], [1.817, 7.187, 12.544], [-3.941, 10.967, 13.44], [-1.051, 8.915, 13.478], [-3.21, 6.024, 13.519], [-5.97, 7.97, 13.579], [-0.374, 4.041, 13.624], [-5.591, 5.506, 14.469], [-2.839, 3.629, 14.461], [-3.526, 8.454, 14.481], [0.02, 1.611, 14.495], [-0.848, 6.464, 14.478], [2.028, 4.478, 14.518], [3.08, 6.021, 16.591], [0.299, 7.974, 16.581], [-2.49, 9.944, 16.61], [-4.572, 6.992, 16.625], [-1.793, 5.03, 16.637], [0.992, 3.058, 16.644], [-1.443, 2.57, 16.627], [-7.005, 6.494, 16.653], [0.637, 5.534, 16.639], [-4.234, 4.537, 16.659], [-2.138, 7.495, 16.652], [-4.913, 9.46, 16.666], [1.686, 7.002, 18.776], [-0.401, 4.046, 18.803], [-1.093, 8.966, 18.792], [-3.185, 6.013, 18.806], [-3.874, 10.936, 18.791], [-5.967, 7.978, 18.806], [-0.743, 6.51, 19.628], [-2.836, 3.55, 19.627], [-3.528, 8.479, 19.626], [-5.623, 5.517, 19.628], [2.038, 4.543, 19.616], [-0.056, 1.586, 19.623], [0.652, 5.52, 21.207], [-1.437, 2.568, 21.211], [-2.139, 7.493, 21.21], [-4.228, 4.538, 21.208], [-4.927, 9.462, 21.205], [-7.014, 6.51, 21.209], [-1.788, 5.029, 22.023], [0.303, 7.98, 22.032], [-4.58, 6.999, 22.034], [-2.492, 9.957, 22.037], [0.994, 3.063, 22.054], [3.08, 6.014, 22.054]]}}], "notes_on_the_results": {"notes": ["in cells 1 and 2 the two interfaces together are rich in the semiconductor's anions, as the search could choose among a face's endings and add atoms; a real contact with fewer to draw on could have another barrier", "the chemical potentials given are in the middle of the range that the two crystals allow; the search could add or remove atoms at those, as if from a reservoir, and the interface energy includes what that gained; had the two crystals been their only source, with pure elements left over, the same cells would give about 0.6 J/m², or less if those elements reacted in turn"]}, "run_times": ["structure search with the learned potential PET-MAD, 3 runs (136 to 137 atoms): 650 to 1,098 s each on 16 vCPUs (AMD EPYC).", "r²SCAN relaxation in our DFT code, 2 runs (136 atoms): 110 to 178 s each on 16 vCPUs (AMD EPYC).", "r²SCAN single point in our DFT code (136 atoms): 624 s on 16 vCPUs (AMD EPYC).", "r²SCAN single point in our DFT code (136 atoms): 224 s on 16 vCPUs (AMD EPYC)."]}